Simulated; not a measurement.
{"formula": "Ti2Ta3B6", "space_group": "Cmmm", "property": "electric field gradients and quadrupole couplings", "method": {"name": "r²SCAN", "program": "dft", "known_error": "In our tests on 74 crystals, 83 quadrupole couplings of various elements lay typically 10% from the measured ones, and within 25% four times in five, though small ones can be far off."}, "notes": ["The gradients are for atoms at rest. Vzz is the tensor's principal value of largest size. A coupling is the size of eQVzz/h, for the isotope's tabulated quadrupole moment Q (Stone, IAEA, INDC(NDS)-0833, 2021). A site's number counts its element's sites in the structure's order.", "Spin–orbit coupling is left out, which can move the gradients at and beside Ta. In our tests it moved some heavy elements' by next to nothing, and Bi's in Bi₂Se₃ by over half."], "caution": "Some of these results are doubtful; see the notes after them.", "values": {"sites": {"Ti": {"Vzz_1e21_V_per_m2": 1.21, "asymmetry": 0.47, "isotope": "49Ti", "quadrupole_coupling_size_MHz": 7.22, "highest_NQR_line_MHz": 1.51}, "Ta1": {"Vzz_1e21_V_per_m2": 11.8, "asymmetry": 0.59, "isotope": "181Ta", "quadrupole_coupling_size_MHz": 906, "highest_NQR_line_MHz": 187}, "Ta2": {"Vzz_1e21_V_per_m2": 7.79, "asymmetry": 0.83, "isotope": "181Ta", "quadrupole_coupling_size_MHz": 597, "highest_NQR_line_MHz": 119}, "B1": {"Vzz_1e21_V_per_m2": 0.26, "asymmetry": 0.66, "Vzz_axis": "along a", "isotope": "11B", "quadrupole_coupling_size_MHz": 0.253, "highest_NQR_line_MHz": 0.135}, "B2": {"Vzz_1e21_V_per_m2": -0.22, "asymmetry": 0.5, "Vzz_axis": "along c", "isotope": "11B", "quadrupole_coupling_size_MHz": 0.22, "highest_NQR_line_MHz": 0.115}, "B3": {"Vzz_1e21_V_per_m2": -0.14, "asymmetry": 0.93, "Vzz_axis": "along c", "isotope": "11B", "quadrupole_coupling_size_MHz": 0.142, "highest_NQR_line_MHz": 0.081}}}, "structure": {"cell": {"a": 3.1, "b": 22.484, "c": 3.272}, "sites": [["Ti", "4i", 0, 0.3043, 0], ["Ta", "2c", 0.5, 0, 0.5], ["Ta", "4j", 0, 0.116, 0.5], ["B", "4i", 0, 0.0403, 0], ["B", "4i", 0, 0.4165, 0], ["B", "4j", 0, 0.2282, 0.5]], "relaxed_in": "r²SCAN", "starting_structure": "a calculated one from the Open Quantum Materials Database"}, "ground_state": {"method": "r²SCAN", "program": "dft", "energy_above_hull_meV_per_atom": 64, "magnetic_order": "none"}, "notes_on_the_results": {"notes": ["By Löwdin's projections, B1's p orbital along the axis of Vzz holds 0.84 electrons, and the two across it 0.90 each on average; B2's p orbital along the axis of Vzz holds 0.94 electrons, and the two across it 0.88 each on average; B3's p orbital along the axis of Vzz holds 0.96 electrons, and the two across it 0.90 each on average. These counts move charge from anions to cations, so they compare only between sites with like neighbours, and to about 0.03 electron. In our tests an imbalance of under 0.2 electron followed the gradient poorly.", "At Ti, Ta1 and Ta2, a coarser mesh of k-points may change the gradient by up to a quarter, or by 0.04 × 10²¹ V/m² where it is small.", "Where the asymmetry is near 1, Vzz's sign and axis say little.", "The remaining notes are on the crystal's structure and ground state.", "Another structure of this formula, one from OQMD in space group Cmmm too but with its atoms arranged differently, lies 38 meV per atom below the crystal."]}, "run_times": {"this_property": ["r²SCAN single point with electric field gradients, 2 runs (11 atoms): 4 s (960 k-points) and 18 s (2,375 k-points) on 16 vCPUs.", "r²SCAN single point (11 atoms, 960 k-points): 6 s on 16 vCPUs (AMD EPYC).", "Together these used 7.5 vCPU-minutes."]}}